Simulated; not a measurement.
{"formula": "Ag3AsSe4", "space_group": "Pmn2_1", "property": "point defect", "of": {"defect": "Mo on As's site"}, "method": {"name": "r²SCAN+rVV10 supercell at one k-point, searched from several starting structures in PBEsol, corrected for its size, and set against HSE06's band edges", "program": "VASP 6.6.1, with our DFT code for the band edges and the permittivity, and pydefect 0.10.1 for the correction"}, "notes": ["Only the nearest neighbours are listed, so longer bonds may be left out.", "The remaining notes are on the crystal's structure and ground state.", "r²SCAN+rVV10 puts Cu's and Ag's filled d levels too high, so such a compound's gap is typically 0.6 to 1.1 eV too narrow, and can close."], "caution": "Some of these results are doubtful; see the notes after them.", "values": {"stable_charges": null, "transition_levels": null, "formation_energy_with_fermi_level_at_valence_band_top_eV": null, "formation_energy_with_fermi_level_in_mid_gap_eV": null}, "structure": {"cell": {"a": 7.97, "b": 7.409, "c": 6.664}, "sites": [["Ag", "2a", 0, 0.1627, 0], ["Ag", "4b", 0.2001, 0.2792, 0.3701], ["As", "2a", 0, 0.7996, 0.3993], ["Se", "2a", 0, 0.0755, 0.5756], ["Se", "2a", 0, 0.8132, 0.0466], ["Se", "4b", 0.2354, 0.6292, 0.4978]], "relaxed_in": "r²SCAN+rVV10", "starting_structure": "a guess, made by putting other elements into another crystal's structure, and relaxing or resizing it with learned potentials"}, "ground_state": {"method": "r²SCAN+rVV10", "program": "our DFT code", "energy_above_hull_meV_per_atom": 39, "magnetic_order": "none"}, "notes_on_the_results": {"notes": ["Charges from +1 to −3 were calculated, in a supercell of 48 atoms whose images lie 10.0 Å apart. There, at one mean-value k-point, away from Γ, VASP relaxed 18 defect structures with PBEsol, and then, with r²SCAN+rVV10, the best at each charge that the defect held. A relaxation stops, often at its first step in the second functional, once it is predicted to gain under 4 meV more in the first or 8 meV in the second, and that gain is counted. One that runs out of steps may have up to 50 meV left. The size correction (after Kumagai and Oba) uses a static permittivity of 11.7 to 12.9 by axis, from our DFT code's perturbation theory with r²SCAN. That functional gives this crystal a direct gap of only 0.43 eV, so the permittivity is a rough one, from a coarse k-mesh that avoids the points of high symmetry.", "The band edges are HSE06's, by our DFT code, 0.9 eV apart. Aligned by the mean electrostatic potential, HSE06's valence-band top lies 0.37 eV below r²SCAN+rVV10's, and its conduction-band bottom 0.25 eV above r²SCAN+rVV10's, whose gap is 0.31 eV with the supercell's settings. Unless it is said below, a deep level stays put while those edges move, so its depth changes by that edge's shift.", "The defect's levels aren't settled, since at a charge of −1 and −2 the whole cell rearranged. Started from the same rearrangement, the perfect supercell gains nothing that matters in PBEsol, so the rearrangement is the defect's own, and reaches too far for this cell.", "The study goes on without counting those runs of the defect, so none of the numbers below is settled. That leaves no calculated state at a charge of −1 and −2, though one there may be stable. It may lie far lower, so any formation energy below may be far too high, and any charge beyond those that were calculated is a guess. As the Fermi level rises through the gap, the defect's charge goes from +1 to 0. (+1/0) lies 0.71 eV above the valence-band top and 0.22 eV below the conduction-band bottom.", "At a charge of +1, it has 4 Se at 2.35 Å, where As had 4 Se at 2.35 Å, and one Ag atom has moved 0.8 Å towards the defect's site. At a charge of 0, with one unpaired electron and 83% of the atoms' spin on one Mo, it has 4 Se at 2.37 Å, where As had 4 Se at 2.35 Å, and 2 Ag atoms have moved 0.6 to 0.7 Å off their sites.", "Formation energy, not settled: 1.18 eV with the Fermi level in mid-gap (0.72 eV at the valence-band top and 1.42 eV at the conduction-band bottom), under the conditions of growth that favour the defect most, with chemical potentials, counted from the elements at 0 K, of −2.15 eV for Mo and −0.30 eV for As, in equilibrium with solid AgSe₂ (structure by analogy), solid Ag₃AsSe₃, solid AgAsSe₂ (structure by analogy) and solid MoSe₂ from the Materials Project. These energies put the crystal 39 meV per atom above its competing phases of other formulas, so it is taken as level with them, which narrows the chemical potentials' range or fixes them.", "At a charge of 0 the defect can capture a hole from the valence-band top, which frees 0.71 eV. Its luminescence isn't settled, since its levels aren't, so these numbers are only for information. The atoms then move, by 6.3 amu^½ Å in mass-weighted distance, and give 0.10 eV to phonons, so the emission peaks at 0.61 eV. Of that relaxation, 0.03 eV is the correction for the cell's size, mostly for the ions' polarisation beyond it. The motion and its forces are only those within the cell. They relax too little within the cell for the phonons' energy to be told from noise, but by a classical estimate the band is 0.17 eV wide at half its height at 300 K. As it came, that energy is 19 meV, for a Huang–Rhys factor of 5.1, which is only for information. The two states' parabolas cross 0.97 eV up, which is the classical barrier to capture without light. Any error in HSE06's gap passes into these energies.", "At a charge of −1 and −3 at least one starting structure didn't settle, or rearranged the whole cell, and is left out. Where Mo has a partly filled d or f shell, its levels are less sure, since r²SCAN misplaces such a shell.", "These further numbers aren't settled. States at a charge of −1 and −2 aren't counted, since the whole cell rearranged. If they are counted, then by r²SCAN+rVV10's own states, at +1, 0, −1 and −2, (0/−1) lies 0.12 eV below the conduction-band bottom, and the uncounted state at a charge of −2 misses being stable by 0.53 eV. A carrier in a wide orbital is counted from its band edge there, and moves with it from r²SCAN to HSE06. The energy of so spread an electron depends on the cell. At its one k-point, the perfect crystal's lowest empty level lies 0.55 eV above the conduction-band bottom.", "The remaining notes are on the crystal's structure and ground state.", "An estimate puts this formula's other structure higher. It rests on a stored DFT result in our DFT code's r²SCAN, shifted by a fit to the scale of our DFT code's r²SCAN+rVV10. Only the shift depends on a structure that a learned potential relaxed."], "on_the_method": {"known_error": "Twenty donors' levels were 0.15 eV from measured ones on average, but the seven deeper than 0.1 eV were 0.4 off and the worst 1.4; formation energies were 0.5 eV off for Schottky and Frenkel pairs, nearly all in halides, and a like calculation of neutral oxygen vacancies was 0.8 eV off."}}, "run_times": {"this_property": ["Our DFT code, r²SCAN single point, 2 runs (16 atoms): 28 s (36 k-points) and 65 s (120 k-points) on 4 vCPUs (AMD EPYC).", "Our DFT code, r²SCAN single point with band energies (16 atoms, 72 k-points, bands at 94 k-points): 37 s on 16 vCPUs (AMD EPYC).", "Our DFT code, r²SCAN single point with band energies (16 atoms, 72 k-points, bands at 11 k-points): 51 s on 4 vCPUs (AMD EPYC).", "Our DFT code, HSE06 single point with band energies (16 atoms, 54 k-points, bands at 2 k-points): 5.8 min on 16 vCPUs (AMD EPYC).", "Our DFT code, HSE06 single point (16 atoms, 54 k-points): 5.5 min on 16 vCPUs (AMD EPYC).", "Our DFT code, r²SCAN single point with band energies (16 atoms, 54 k-points, bands at 4 k-points): 28 s on 4 vCPUs (AMD EPYC).", "Our DFT code, r²SCAN DFPT permittivity and Born charges with their ground state (16 atoms, 36 k-points): 11 min on 16 vCPUs (AMD EPYC).", "Our DFT code, r²SCAN DFPT Γ-point phonons with their ground state (16 atoms, 36 k-points): 92 min on 16 vCPUs (AMD EPYC).", "pydefect, finite-size charge corrections, 22 runs: 2 to 3 s each on 4 vCPUs (AMD EPYC), summing to 45 s.", "Its runs, timed or not, include those on the perfect crystal, and any on an element, but not those behind its hull of competing phases."]}}